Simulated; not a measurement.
{"formula": "Ba2CuAgP2", "space_group": "P-6m2", "property": "optical response and colour of a metal", "method": {"name": "r²SCAN+rVV10", "program": "dft", "known_error": "In our tests on 21 metals, its reflectance near 633 nm missed the measured one by 4 percentage points in the median, but by 19 to 28 in copper, TiN and AuAl₂, and in an earlier test by 38 in VN."}, "notes": ["The spectrum is that of independent particles, without local fields or spin–orbit coupling. The free electrons' damping isn't calculated, but taken as 0.1 eV. The transitions between bands are smeared by 0.1 eV, and their lifetimes, which would smooth peaks and dips, are left out.", "A reflectance is a flat surface's at normal incidence, and the colour is that of its mirror reflection in daylight. They and ε are means over polarisations. The film is free-standing and has that mean ε, and the sunlight is AM1.5G. The sphere is far smaller than the wavelength, and a value for a range is a mean over photon energy."], "caution": "Some of these results are doubtful; see the notes after them.", "structure": {"cell": {"a": 4.349, "c": 8.975}, "sites": [["Ba", "2g", 0, 0, 0.2471], ["Cu", "1c", "1/3", "2/3", 0], ["Ag", "1f", "2/3", "1/3", 0.5], ["P", "1d", "1/3", "2/3", 0.5], ["P", "1e", "2/3", "1/3", 0]], "relaxed_in": "r²SCAN+rVV10", "starting_structure": "a calculated one from the Open Quantum Materials Database"}, "values": {"unscreened_plasma_energy_of_free_electrons_eV": null, "polarisation_of_plasmon_and_onset": "none, as they are those of the mean ε", "lowest_plasmon_eV": null, "interband_onset_eV": 1.16, "reflectance_percent": {"450 nm": 39, "550 nm": 45, "633 nm": 43, "650 nm": 42}, "permittivity_at_633_nm": {"ε1": 17, "ε2": 12}, "interband_ε2": {"0.5 eV": 0.02, "0.75 eV": 0.03, "1 eV": 0.45, "1.25 eV": 1.5, "1.5 eV": 3.1, "2 eV": 13, "3 eV": 8.7, "5 eV": 6.1}, "colour_CIELAB": {"L*": 72, "a*": -3, "b*": 5, "C*": 6}, "sunlight_absorbed_by_an_opaque_piece_percent": 63, "daylight_through_a_10_nm_film_percent": 29, "width_of_hyperbolic_range_eV": 0.0, "absorption_of_a_small_sphere_in_water_um2_per_um3": {"400 to 700 nm": 12, "700 to 1350 nm": 0.82}, "mean_interband_ε2_from_800_to_2500_nm": 0.96}, "ground_state": {"method": "r²SCAN+rVV10", "program": "dft", "energy_above_hull_meV_per_atom": 26, "magnetic_order": "none"}, "notes_on_the_results": {"notes": ["In this method it is a semimetal, whose few free carriers depend on how the Fermi level is smeared. Their plasma energy comes out about 0.5 eV (0.6 across c and 0.3 along c), which is too rough to count as a value, and the plasmon gets none either.", "Up to 8 eV, the mean ε₂ of the transitions between bands has local peaks of 16 at 2.2 eV, 9.3 at 4.2 eV and 8.7 at 5.4 eV. It first reaches 1 at 1.16 eV.", "At 633 nm, by axis, ε is 18 + 17i across c and 14 + 2.5i along c. Depending on the polarisation, it reflects 47% across c and 34% along c, a contrast of 13 points.", "Between 0.5 and 5 eV, a small sphere of it in water absorbs with its most prominent peak at 4.76 eV, where its cross-section for each volume is 52 μm² per μm³ and ε is 1.2 + 5.1i for the polarisation that absorbs most. The sphere's plasmon needs ε₁ near −3.5 and a small ε₂.", "From 6.73 eV to 7.53 eV, ε₁ is negative for one polarisation and positive for another. But to count as hyperbolic it has to be larger in size than ε₂ in both, and no such range is 0.05 eV wide. Within that stretch it comes nearest at 7.28 eV, where ε is −0.81 + 4.3i across c and 0.75 + 4.4i along c.", "The remaining notes are on the crystal's structure and ground state.", "The ground state's bands, in r²SCAN+rVV10, touch or overlap only slightly, and that functional can close a real gap."]}, "run_times": {"this_property": ["r²SCAN+rVV10 single point with independent-particle optics (6 atoms, 500 k-points, 87 bands, k·p interpolation between the k-points): 57 s on 4 vCPUs (AMD EPYC)."]}}